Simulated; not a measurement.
{"formula": "La3Ga2AlO9", "space_group": "P-3m1", "property": "Seebeck coefficient against doping and temperature", "of": {"carriers": "holes"}, "method": {"name": "Boltzmann equation at a constant relaxation time, on HSE06's bands with spin–orbit coupling, as our own script fitted them to its levels and r²SCAN's", "program": "The DFT code and BoltzTraP2 26.3.1", "known_error": "In our only tests with gaps over 1 eV in r²SCAN, on three oxides and TiCoSb, whose gaps reach 2.2 eV, it fell short of all 14 measured coefficients, typically by a third."}, "notes": ["BoltzTraP2 interpolated the bands from 284 k-points that symmetry leaves distinct, and misses further points near the edges by about 4 meV.", "Each mass is that of one parabolic band with as many holes and the same conductivity or Seebeck coefficient.", "The values without an axis are for grains of all orientations side by side.", "While one sign of carrier conducts, the coefficient depends on how the relaxation time changes with energy, and not on its length. The second set of values has scattering in proportion to the density of states, which in doped crystals missed measurements by more, nearly always falling short, and sometimes had the wrong sign.", "Doping only moves the Fermi level in the static crystal's bands, which is crude at 10²¹ per cm³. Phonon drag and polarons are left out, and whether the crystal can be so doped or so heated isn't calculated.", "The remaining notes are on the crystal's structure and ground state.", "The gap in r²SCAN is typically 20 to 30% too narrow, by our tests."], "caution": "Some of these results are doubtful; see the notes after them.", "structure": {"cell": {"a": 5.44, "c": 6.664}, "sites": [["La", "1a", 0, 0, 0], ["La", "2d", "1/3", "2/3", 0.3326], ["Ga", "2d", "1/3", "2/3", 0.8289], ["Al", "1b", 0, 0, 0.5], ["O", "3e", 0.5, 0, 0], ["O", "6i", 0.1635, 0.8365, 0.6626]], "relaxed_in": "r²SCAN", "starting_structure": "a calculated one from the Alexandria database"}, "values": {"net_doping_per_cm3": [1e+18, 1e+19, 1e+20, 1e+21], "seebeck_coefficient_microvolt_per_K": {"300 K": [726, 528, 334, 161], "600 K": [831, 633, 435, 244], "900 K": [884, 686, 487, 292]}, "seebeck_coefficient_with_scattering_by_density_of_states_microvolt_per_K": {"300 K": [619, 422, 235, 90], "600 K": [749, 551, 355, 174], "900 K": [823, 625, 428, 238]}, "seebeck_coefficient_by_axis_microvolt_per_K": {"a": {"300 K": [726, 528, 334, 162], "600 K": [833, 635, 438, 246], "900 K": [886, 687, 489, 294]}, "c": {"300 K": [725, 527, 333, 158], "600 K": [827, 628, 431, 240], "900 K": [880, 681, 483, 288]}}, "conductivity_over_relaxation_time_1e18_per_ohm_m_s": {"300 K": [0.018, 0.17, 1.7, 16], "600 K": [0.014, 0.14, 1.4, 13], "900 K": [0.012, 0.12, 1.2, 12]}, "conductivity_over_relaxation_time_by_axis_1e18_per_ohm_m_s": {"a": {"300 K": [0.018, 0.18, 1.7, 16], "600 K": [0.014, 0.14, 1.4, 14], "900 K": [0.012, 0.12, 1.2, 12]}, "c": {"300 K": [0.017, 0.17, 1.7, 16], "600 K": [0.014, 0.14, 1.4, 13], "900 K": [0.011, 0.11, 1.1, 11]}}, "fermi_level_below_the_valence_band_top_eV": {"300 K": [-0.14, -0.08, -0.02, 0.06], "600 K": [-0.36, -0.24, -0.12, 0.01], "900 K": [-0.6, -0.42, -0.24, -0.06]}, "conductivity_mass_in_electron_masses": {"300 K": [1.6, 1.6, 1.6, 1.7], "600 K": [2.0, 2.0, 2.0, 2.1], "900 K": [2.3, 2.3, 2.3, 2.4]}, "seebeck_mass_in_electron_masses": {"300 K": [6.0, 6.1, 6.2, 6.7], "600 K": [6.8, 6.8, 6.9, 7.0], "900 K": [6.8, 6.9, 6.9, 6.9]}, "highest_power_factor_over_relaxation_time_1e10_W_per_m_K2_s": {"300 K": 42, "600 K": 80, "900 K": 100}, "doping_at_that_power_factor_per_cm3": {"300 K": 1e+21, "600 K": 1e+21, "900 K": 1e+21}, "seebeck_coefficient_at_that_power_factor_microvolt_per_K": {"300 K": 161, "600 K": 244, "900 K": 292}, "gap_of_these_bands_eV": 4.75}, "ground_state": {"method": "r²SCAN", "program": "dft", "energy_above_hull_meV_per_atom": 27, "magnetic_order": "none"}, "notes_on_the_results": {"notes": ["The bands are r²SCAN's, corrected by a fit to HSE06's own levels at 42 k-points. Near the edges the fit misses a point that is left out of it by about 4 meV, on average.", "The bands have a gap of 4.75 eV, against a gap of 3.92 eV in r²SCAN with spin–orbit coupling. HSE06 places f bands only roughly, so these results would be unreliable if the narrow f bands of La lay near a band edge, which this calculation doesn't tell.", "Within 0.3 eV of their top, the valence bands have maxima at A (one valley, shared by 2 bands), at A (one valley, 0.02 eV lower), at K (2 valleys, 0.07 eV lower), at Γ (one valley, 0.19 eV lower) and further off at other points. Valleys with a barrier of under 15 meV between them count as one.", "The highest power factor is sought among the dopings of 10¹⁷ to 10²¹ per cm³ that give the coefficient the carriers' own sign, and leave the Fermi level within 0.5 eV of the gap. At 300, 600 and 900 K it is still rising at one of those limits."]}, "run_times": {"this_property": ["r²SCAN+SOC single point with band energies, 8 runs (15 atoms, 72 k-points): from 5 s (bands at 11 k-points) to 35 s (bands at 100 k-points) on 16 vCPUs, summing to 2.9 min.", "Gaussian-process model of a hybrid's correction to the bands, 3 runs: 1 to 2 s each on 4 vCPUs (AMD EPYC), summing to 5 s.", "HSE06+SOC single point with band energies, 2 runs (15 atoms, 18 k-points, light settings): 3.6 min (bands at 16 k-points) and 4.0 min (bands at 20 k-points) on 16 vCPUs (Intel Xeon).", "BoltzTraP2, band interpolation and Boltzmann transport (15 atoms, 14 bands, 284 irreducible k-points): 4 s on 4 vCPUs (AMD EPYC).", "BoltzTraP2, band interpolation and search for valleys (15 atoms, 14 bands, 284 irreducible k-points): 2 s on 4 vCPUs (AMD EPYC).", "Together these used 2.8 vCPU-hours."]}}